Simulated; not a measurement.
{"formula": "Tl2CrPu3O12", "space_group": "C2/m", "property": "effective masses", "method": {"name": "r²SCAN without spin–orbit coupling or phonons, as the bare bands' conductivity masses, averaged over each edge's carriers at 300 K", "program": "The DFT code and BoltzTraP2 26.3.1"}, "notes": ["A carrier's mass is the harmonic mean over directions.", "The distance to the next band is the least at one k-point, among the states within 0.1 eV of the edge.", "A density-of-states mass is that of one band with both spins which would hold as many carriers.", "The moments are held in their order, which a real crystal may have lost at 300 K. Another order, even of nearly the same energy, can halve or double a heavy mass.", "In reality an actinide's 5f bands are much changed by spin–orbit coupling and by correlation, which are left out, so the figures for any edge that is made of them are only a rough guide.", "Coordinates of k are in the reciprocal axes of the conventional cell.", "The remaining notes are on the crystal's structure and ground state.", "A partly filled 5f shell has several states in r²SCAN, and a calculation can end in one that is up to 0.1 eV per atom above the lowest, with another gap and another ranking of the magnetic orders. An order of the 5f electrons can distort a crystal far more here than it really does: in our tests it strained a cubic one by 3.5%.", "r²SCAN puts the filled 5f levels of plutonium too high and the empty ones too low, so the real gap may be much wider than r²SCAN's, as it was by 1.5 to 2 eV in our tests of three dioxides.", "r²SCAN can choose the wrong magnetic order, or give one to a crystal that really has none."], "caution": "Some of these results are doubtful; see the notes after them.", "values": {"electron_mass_mₑ": 2.9, "electron_masses_by_direction_mₑ": {"at 5° from a": 1.9, "along b": 2.6, "at 5° from the normal to the ab plane": 8.4}, "electron_density_of_states_mass_mₑ": 2.2, "effective_density_of_conduction_states_at_300_K_per_cm3": 8.2e+19, "conduction_bottom_at": "zone-boundary point k = (1, 0, −0.5)", "distance_to_the_next_conduction_band_of_its_spin_eV": 0.07, "distance_to_the_conduction_bottom_of_the_other_spin_eV": 0.65, "hole_mass_mₑ": 3.4, "hole_masses_by_direction_mₑ": {"at 11° from c": 1.5, "at 11° from the normal to the bc plane": 7.3, "along b": 9.4}, "hole_density_of_states_mass_mₑ": 2.8, "effective_density_of_valence_states_at_300_K_per_cm3": 1.2e+20, "valence_top_at": "Γ", "distance_to_the_next_valence_band_of_its_spin_eV": 0.06, "distance_to_the_valence_top_of_the_other_spin_eV": 0.73}, "structure": {"cell": {"a": 12.272, "b": 7.77, "c": 7.415, "beta": 120.8}, "sites": [["Tl", "4i", 0.3219, 0, 0.5071], ["Cr", "2a", 0, 0, 0], ["Pu", "2c", 0, 0, 0.5], ["Pu", "4e", 0.25, 0.25, 0], ["O", "4i", 0.0574, 0, 0.2934], ["O", "4i", 0.3233, 0, 0.0769], ["O", "8j", 0.1247, 0.1788, 0.0614], ["O", "8j", 0.1307, 0.1823, 0.6634]], "relaxed_in": "r²SCAN", "starting_structure": "a calculated one from the Alexandria database"}, "ground_state": {"method": "r²SCAN", "program": "dft", "energy_above_hull_meV_per_atom": 188, "magnetic_order": "ferromagnetic"}, "notes_on_the_results": {"notes": ["HSE06 puts the conduction bottom at Γ, so the electrons' masses may differ from these.", "The gap of these bands, 0.57 eV, is well under HSE06's, 1.90, so their edges may be other states than the real ones, or have other shapes.", "The real crystal may be a metal, without these band edges.", "The remaining notes are on the crystal's structure and ground state.", "The crystal's relaxation moved far from the starting structure.", "The crystal's relaxation began in space group R-3m with 18 atoms in the primitive cell, and didn't keep that symmetry.", "The ground state's moments on plutonium are the spins alone, without the orbital moments that spin–orbit coupling brings. The real moments on plutonium, and their order, may be quite different, or they may vanish."], "on_the_method": {"known_error": "We have no test on magnets or on bands as narrow as its holes', whose masses depend strongly on the functional, and whose real carriers often hop as small polarons."}}, "run_times": {"this_property": ["r²SCAN single point with band energies, 5 runs (18 atoms, 5×5×5 k-mesh, spin-polarised): from 56 s (bands at 320 k-points) to 2.1 min (bands at 288 k-points) on 16 vCPUs, summing to 6.8 min.", "BoltzTraP2, band interpolation and Boltzmann transport (18 atoms, 11 bands, 363 irreducible k-points): 7 s on 4 vCPUs (AMD EPYC).", "Together these used 1.8 vCPU-hours."]}}